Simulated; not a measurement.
{"formula": "Sr2Bi2O5", "space_group": "P2_1/m", "property": "point defect", "of": {"defect": "interstitial Bi"}, "method": {"name": "r²SCAN supercell at one k-point, searched from several starting structures in PBEsol, corrected for its size, and set against HSE06's band edges", "program": "VASP 6.6.1, with our DFT code for the band edges and the permittivity, and pydefect 0.10.1 for the correction"}, "notes": ["Charges from +5 to −1 were calculated, in a supercell of 54 atoms whose images lie 9.7 Å apart. There, at one mean-value k-point, away from Γ, VASP relaxed 26 defect structures with PBEsol, and then, with r²SCAN, the best at each charge that the defect held. A relaxation stops, often at its first step in the second functional, once it is predicted to gain under 4 meV more in the first or 8 meV in the second, and that gain is counted. One that runs out of steps may have up to 50 meV left. The size correction (after Kumagai and Oba) uses a static permittivity of 8.6 to 10.5 by axis.", "The band edges are HSE06's, by our DFT code, 3.2 eV apart. Aligned by the mean electrostatic potential, HSE06's valence-band top lies 0.42 eV below r²SCAN's, and its conduction-band bottom 0.13 eV above r²SCAN's, whose gap is 2.66 eV with the supercell's settings. These values leave out spin–orbit coupling, which narrows the ground state's gap by 0.06 eV. Unless it is said below, a deep level stays put while those edges move, so its depth changes by that edge's shift."], "caution": "Some of these results are doubtful; see the notes after them.", "structure": {"cell": {"a": 7.433, "b": 6.186, "c": 7.666, "beta": 104.49}, "sites": [["Sr", "2e", 0.1058, 0.25, 0.1495], ["Sr", "2e", 0.1325, 0.25, 0.6579], ["Bi", "2e", 0.617, 0.25, 0.0364], ["Bi", "2e", 0.6333, 0.25, 0.5256], ["O", "2e", 0.5162, 0.25, 0.7518], ["O", "4f", 0.1719, 0.5106, 0.4091], ["O", "4f", 0.1865, 0.5106, 0.9276]], "relaxed_in": "r²SCAN", "starting_structure": "a calculated one from the Materials Project"}, "values": {"stable_charges": null, "transition_levels": null, "formation_energy_with_fermi_level_at_valence_band_top_eV": null, "formation_energy_with_fermi_level_in_mid_gap_eV": null}, "ground_state": {"method": "r²SCAN", "program": "our DFT code", "energy_above_hull_meV_per_atom": 0, "magnetic_order": "none"}, "notes_on_the_results": {"notes": ["The defect's levels aren't settled, since at a charge of +5 the whole cell rearranged. Started from the same rearrangement, the perfect supercell gains nothing that matters in PBEsol, so the rearrangement is the defect's own, and reaches too far for this cell.", "The study goes on without counting those runs of the defect, so none of the numbers below is settled. As the Fermi level rises through the gap, the defect's charge goes from +3 to +2, then −1. (+3/+2) lies 1.71 eV above the valence-band top and 1.50 eV below the conduction-band bottom. (+2/−1) lies 2.09 eV above the valence-band top and 1.12 eV below the conduction-band bottom. It takes more than one electron at once (negative U), and there the charge +1 lies 0.08 eV higher and 0 lies 0.30 eV higher.", "At a charge of +3, it has 5 O at 2.18 to 2.48 Å, and one Bi atom has moved 0.9 Å away from it. At a charge of +2, with one unpaired electron and 44% of the atoms' spin on one Bi, it has 5 O at 2.16 to 2.55 Å, and one Bi atom has moved 1.0 Å away from it. At a charge of −1, it has 1 O at 2.12 Å, and one O atom has moved 2.3 Å away from it.", "Formation energy, not settled: 2.94 eV with the Fermi level in mid-gap (−1.88 eV at the valence-band top and 2.89 eV at the conduction-band bottom), under the conditions of growth that favour the defect most, with a chemical potential, counted from the element at 0 K, of 0.00 eV for Bi, in equilibrium with elemental Bi. Under the conditions that favour it least, it costs 1.98 eV more. Where the energy is below zero, the defect would form until it had moved the Fermi level.", "At a charge of +2 the defect can capture a hole from the valence-band top, which frees 1.71 eV. Its luminescence isn't settled, since its levels aren't, so these numbers are only for information. The atoms then move, by 7.6 amu^½ Å in mass-weighted distance, and give 0.77 eV to phonons, so the emission peaks at 0.94 eV. Of that relaxation, 0.23 eV is the correction for the cell's size, mostly for the ions' polarisation beyond it. The motion and its forces are only those within the cell. By the forces that set off that motion, the phonons' mean energy is 41 meV, and so the Huang–Rhys factor is 19. That makes the band 0.42 eV wide at half its height in the cold, and 0.51 eV at 300 K. The two states' parabolas cross 0.29 eV up, which is the classical barrier to capture without light. Any error in HSE06's gap passes into these energies.", "At a charge of +5, +3, +1 and −1 at least one starting structure didn't settle, or rearranged the whole cell, and is left out.", "Each charge's spin was chosen at a k-point that splits degenerate levels, and in PBEsol unless another came close there, so a higher one may be the true one. Only its likeliest places were calculated, so a lower one may have been missed. At a charge of −1 it has pushed one O so far that it may have taken that atom's site, and left that atom as the interstitial. The two may then cost less apart. Only the nearest neighbours are listed, so longer bonds may be left out.", "The remaining notes are on the crystal's structure and ground state.", "Without spin–orbit coupling, a wide gap in r²SCAN of an oxide of Bi is typically within about 10% of the measured edge of absorption."], "on_the_method": {"known_error": "This sort of defect wasn't checked systematically, but donors' levels deeper than 0.1 eV were 0.4 eV from measured ones on average, and anion vacancies' 0.6 eV; formation energies were 0.5 eV off for Schottky and Frenkel pairs, nearly all in halides, and a like calculation of neutral oxygen vacancies was 0.8 eV off."}}, "run_times": {"this_property": ["Our DFT code, r²SCAN single point (18 atoms, 24 k-points): 19 s on 4 vCPUs (Intel Xeon Platinum 8259CL).", "Our DFT code, HSE06 single point with band energies (18 atoms, 24 k-points, bands at 3 k-points): 1.8 min on 16 vCPUs (AMD EPYC).", "Our DFT code, r²SCAN single point with band energies (18 atoms, 75 k-points, bands at 4 k-points): 19 s on 4 vCPUs (AMD EPYC).", "Our DFT code, r²SCAN DFPT Γ-point phonons, permittivity and Born charges with their ground state (18 atoms, 48 k-points, further k-points of its own for the field's response): 92 s on 16 vCPUs (AMD EPYC).", "pydefect, finite-size charge corrections, 33 runs: 1 to 3 s each on 4 vCPUs, summing to 74 s.", "Its runs, timed or not, include those on the perfect crystal, and any on an element, but not those behind its hull of competing phases."]}}